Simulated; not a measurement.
{"material": "amorphous Sn₆₉Zn₃₁ oxide", "nominal_atomic_percent": {"O": 62.83, "Sn": 25.65, "Zn": 11.52}, "how_its_cells_were_made": "The learned potential PET-MAD-S 1.6 cooled 6 melts of about 101 atoms (starting temperature 3400 to 3800 K) at 75 to 83 K/ps, with its pressure corrected to DFT's, to 45% of their starting temperature, and then to 300 K in a few ps. VASP, in r²SCAN+rVV10 without spin, then relaxed each glass's atoms and volume at 0 K. Springs kept the hot anions from pairing. So fast a quench leaves more disorder than a real glass has, and the composition may really crystallise or unmix.", "cell": "Number 5 of 6. One cell's values scatter about the glass's.", "atoms_in_the_cell": {"O": 63, "Sn": 26, "Zn": 11}, "structure": {"method": "A learned potential's quench, last relaxed in r²SCAN+rVV10 by our DFT code.", "cubic_cell_side_angstrom": 10.858, "positions_angstrom": {"O": [[9.11, 2.26, 10.52], [2.36, 5.1, 8.79], [3.21, 4.78, 3.19], [4.51, 2.74, 4.89], [8.41, 0.37, 8.18], [1.44, 6.33, 4.97], [8.93, 10.66, 2.95], [5.58, 6.75, 3.83], [1.36, 7.81, 7.24], [10.37, 8.04, 3.47], [9.1, 7.41, 0.72], [9.6, 3.15, 5.27], [6.86, 4.49, 5.26], [4.56, 1.49, 8.18], [7.53, 8.9, 4.84], [7.2, 2.57, 7.71], [2.19, 2.55, 8.7], [5.41, 4.5, 8.6], [1.54, 2.92, 4.96], [9.95, 0.55, 5.74], [7.85, 7.42, 9.24], [1.59, 2.72, 1.99], [0.98, 6.72, 1.29], [8.99, 2.78, 2.34], [2.1, 8.09, 10.04], [6.43, 9.85, 7.11], [6.17, 9.75, 9.86], [6.18, 7.12, 0.57], [4.87, 7.37, 8.96], [1.77, 9.99, 2.11], [7.13, 4.86, 10.6], [0.59, 4.77, 6.93], [10.44, 2.09, 8.1], [8.16, 6.09, 2.94], [3.73, 8.4, 5.42], [2.18, 0.26, 6.7], [0.27, 0.97, 3.4], [6.13, 3.67, 2.32], [0.75, 10.47, 8.88], [3.2, 7.71, 2.96], [10.82, 4.73, 3.05], [9.46, 9.61, 10.14], [6.46, 1.19, 2.88], [4.06, 8.91, 1.0], [3.9, 1.78, 1.86], [5.12, 9.56, 3.55], [1.2, 9.49, 4.84], [9.86, 8.66, 7.03], [3.84, 5.57, 6.2], [9.47, 4.89, 0.89], [6.38, 1.81, 10.25], [9.19, 4.44, 8.81], [3.69, 5.73, 0.37], [6.94, 9.13, 1.78], [6.55, 6.92, 6.44], [10.82, 6.66, 9.42], [0.76, 4.15, 10.58], [2.84, 0.7, 4.09], [0.39, 1.23, 0.32], [3.76, 9.78, 8.19], [7.6, 1.52, 5.12], [3.12, 0.13, 10.45], [9.58, 6.22, 5.38]], "Sn": [[1.83, 5.98, 10.5], [6.28, 0.53, 8.55], [10.0, 0.66, 9.64], [5.32, 5.82, 10.15], [0.2, 8.54, 8.79], [10.61, 3.15, 1.21], [10.07, 6.45, 2.27], [7.05, 10.26, 3.4], [1.12, 0.89, 5.21], [0.07, 7.81, 5.47], [8.87, 1.97, 6.78], [7.64, 3.23, 9.55], [4.07, 8.97, 9.93], [9.29, 1.57, 3.86], [6.28, 2.85, 4.15], [3.07, 2.84, 3.5], [7.58, 6.36, 4.8], [0.19, 4.56, 5.0], [9.02, 5.99, 10.07], [2.2, 0.93, 1.19], [7.71, 8.69, 10.85], [0.56, 3.79, 8.61], [2.7, 0.64, 8.55], [3.51, 6.27, 4.38], [3.06, 9.6, 3.83], [5.29, 7.89, 2.19]], "Zn": [[10.75, 9.88, 3.0], [2.64, 9.17, 6.76], [5.63, 5.1, 6.72], [8.37, 9.74, 6.56], [2.1, 8.28, 1.28], [3.89, 3.39, 8.47], [6.47, 8.06, 8.04], [5.73, 1.98, 1.23], [5.64, 8.64, 5.57], [2.21, 6.02, 7.11], [7.75, 4.48, 1.86]]}}, "density": {"method": "The volume that VASP's r²SCAN+rVV10 gave after the learned potential's quench.", "known_error": "It was 4% from the measured density (root mean square) in 45 oxide glasses and dense films.", "g_per_cm3": 6.24}, "thermal_conductivity": {"method": "Calculated by the harmonic theory of Allen and Feldman, in r²SCAN+rVV10 without spin, by our plane-wave PAW DFT code. That relaxed the cell's atoms again at its volume, to 0.003 eV/Å, and found its force constants by perturbation theory, at 500 eV and Γ. They were interpolated to 4×4×4 wavevectors, with the long-ranged forces of the Born charges. A mode's diffusivity sums its couplings to the others by the heat flux, and we gave that sum's delta function a Gaussian's standard deviation of 1 meV, which is four spacings of the lower half of the modes. The modes have Bose–Einstein statistics, and the structure is frozen at every temperature. Anharmonicity, the long free paths of sound waves, any electrons' heat and a film's interfaces are left out.", "known_error": "It usually reads low, and it failed its check on films. For about 55 bulk oxide glasses at room temperature, it gave a median 0.8 of the measured value, and 0.65 to 1.1 for eight in ten. About a quarter of those were measured as diffusivities, which we multiplied by our own heat capacities. For 19 oxide and nitride films the median was 0.8 too, but that range was 0.5 to 1.6, and it predicted the changes between one laboratory's films no better than assuming none. In–Zn and In–Ga–Zn oxides read 0.45 to 0.75, and no oxide of Hf or Zr could be checked. Other temperatures are nearly unchecked, and the cold values can be much lower still, as Si₃N₄'s was at 100 K.", "at_300_k_w_per_m_k": 0.774, "along_x_y_and_z_at_300_k_w_per_m_k": [0.792, 0.774, 0.757], "by_temperature_w_per_m_k": {"100 K": 0.424, "150 K": 0.565, "200 K": 0.661, "250 K": 0.728, "300 K": 0.774, "400 K": 0.831, "500 K": 0.862, "600 K": 0.88}}, "dielectric_response": {"method": "Perturbation theory in r²SCAN+rVV10 by our DFT code, on a shifted 2×2×2 mesh, with the ions' part from the harmonic modes at Γ. One soft mode can dominate that part in a cell.", "known_error": "These weren't themselves checked against measurements. In 356 oxide cells both constants were a median 2% above those of a method in VASP, whose static constant erred by about 25% against measured oxides. That one was 1.6 to 1.8 times too high for five of nine films with much La or Zr, and only 0.4 to 0.6 of the four highest measured constants, those of Nb₂O₅, SrTa₂O₆, LaLuO₃ and a bismuth borate.", "electronic_dielectric_constant": 4.21, "static_dielectric_constant": 13.9, "mean_born_charges_e": {"O": -2.06, "Sn": 4.05, "Zn": 2.19}}, "run_times": ["r²SCAN+rVV10 relaxation, perturbation theory with a field and Allen–Feldman sums in our DFT code (100 atoms): 700 s on 16 vCPUs (AMD EPYC)."]}